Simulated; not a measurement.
{"material": "La₃In on ZnTe(110)", "family": "metallic compounds on III–V and II–VI semiconductors", "design": {"semiconductor": "ZnTe", "face": "(110)", "contact": "La3In"}, "name": "La₃In on ZnTe(110)", "semiconductor": "ZnTe", "semiconductor_face": "(110)", "contact": "La3In", "contact_structure": "relaxed from COD 1538828", "contact_space_group": "Pm-3m", "spin": "none, so any magnetic order is left out", "terminating_element": null, "segregated_element": null, "method": "Periodic cells of alternating semiconductor and contact, each with two interfaces and its own orientation of the contact, which takes the strain. The learned potential PET-MAD chose each cell's endings and arrangement. Our DFT code then relaxed all but the semiconductor's middle in r²SCAN (PAW, 480 eV). A barrier joins r²SCAN's Fermi level to the bulk's HSE06 band edges through the electrostatic potential in that middle, with spin–orbit coupling in the valence edge. It and the interface energy are means of the cell's two interfaces. The interface energy is against the bulk semiconductor and the strained contact, whose strain energy is the learned potential's, at the chemical potentials given, which are in the middle of any range that is left free, and against the pure element for any added atoms. That with no reservoir has each cell at the potentials that favour it least, of those that the two crystals allow. A relaxation has settled once its forces are under 0.12 eV/Å and the next step promises under 0.03 eV, or once they are under 0.35 eV/Å and two steps have gained under 0.03 eV.", "check_against_measurements": {"summary": "This method failed its comparison with measurements on such contacts. Against 47 published barriers of cleanly laid contacts on III–V crystals, nearly all pure metals and two on an antimony-covered face, it was 0.30 eV off (root mean square), and 0.19 eV too low on average. The difference between two contacts on one crystal was 0.22 eV off, which is worse than the 0.17 eV of predicting none, though the difference between two semiconductors under one metal did beat that. These compounds, the ordered alloys and interface energies are unchecked. So these values are this method's, and aren't known to be a real contact's.", "properties": {}}, "notes": ["every interface is clean and at 0 K; the search lets the outer 3 to 4 Å of each crystal mix, which for a reactive metal can take up most or all of the contact, as that may be only 11 Å thick", "the search is short and can miss the lowest arrangement, and the barriers have no image lowering or band bending", "the k-mesh is shifted to leave out the zone's centre, so states at a band's very edge aren't sampled; a negative barrier means that the Fermi level lies in the band, and its size is rough", "VASP supplied the band edges' small steps from the k-mesh to the true extrema, and the spin–orbit shift", "the comparison with measurements above has no II–VI crystal; in a separate one, electron barriers on ZnS, ZnTe and CdTe were nearly 0.4 eV too low"], "caution": "Some of these results are doubtful; see the notes after them.", "electron_barrier_eV": 0.73, "hole_barrier_eV": 1.23, "hse06_band_gap_eV": 1.96, "interface_energy_J_per_m2": -1.92, "interface_energy_with_no_reservoir_J_per_m2": -1.41, "values_are": "means over the cells", "cells_without_a_result": 0, "barrier_standard_error_eV": 0.1, "barrier_standard_error_is": "from the 0.14 eV by which such a contact's cells usually scatter", "chemical_potentials_against_the_elements_eV": {"Zn": -0.57, "Te": -0.57, "La": -0.26, "In": -0.79}, "cells": [{"contact_face": "(110)", "contact_strains_percent": [4.3, 4.3], "area_angstrom2": 79.3, "formula": "In8La28Te42Zn34", "electron_barrier_eV": 0.72, "hole_barrier_eV": 1.24, "interface_energy_J_per_m2": -2.07, "depth_of_the_deepest_atom_whose_bonding_differs_from_the_bulks_angstrom": 4.4, "k_mesh": [4, 4, 1], "largest_force_eV_per_angstrom": 0.067, "relaxation_settled": true, "thickest_mixed_layer_angstrom": 5.3, "contact_atoms": 36, "contact_atoms_over_3.6_angstrom_from_the_semiconductors": 12, "structure_from_the_learned_potential": {"lattice_angstrom": [[4.324, 6.115, 0.0], [-8.647, 6.115, 0.0], [0.568, 1.56, 44.115]], "species": ["In", "In", "Zn", "Te", "Te", "La", "La", "La", "La", "Te", "Te", "Te", "Te", "Zn", "La", "La", "Te", "Zn", "Zn", "Te", "Zn", "Te", "Te", "Zn", "Te", "Zn", "Te", "Te", "Zn", "Zn", "Te", "Zn", "Te", "Te", "Te", "Zn", "Zn", "Zn", "Te", "Te", "Te", "Zn", "Zn", "Zn", "Te", "Te", "Te", "Zn", "Zn", "Zn", "Te", "Te", "Te", "Zn", "Zn", "Zn", "Te", "Te", "Te", "Zn", "Zn", "Zn", "Te", "Te", "Te", "Zn", "Zn", "Zn", "Zn", "Zn", "Te", "Zn", "Te", "Te", "Te", "Zn", "Te", "Te", "La", "La", "La", "Te", "La", "Te", "Zn", "Te", "Te", "Zn", "La", "La", "In", "In", "La", "La", "La", "La", "In", "In", "La", "La", "La", "La", "La", "La", "In", "In", "La", "La", "La", "La", "La", "La"], "cartesian_positions_angstrom": [[-2.321, 6.864, -19.301], [2.193, 3.278, -19.065], [-4.432, 8.002, -17.892], [-2.049, 2.004, -17.253], [-6.516, 5.11, -17.349], [-3.2, 5.164, -16.745], [1.145, 2.059, -16.292], [3.323, 5.031, -16.238], [-1.101, 8.263, -16.218], [-0.062, 5.152, -15.954], [-4.255, 8.133, -15.175], [-3.69, 3.832, -13.892], [2.463, 5.813, -13.266], [-2.25, 9.926, -13.017], [-0.604, 4.674, -12.723], [-4.787, 6.448, -12.429], [1.276, 2.036, -12.255], [-3.783, 11.637, -12.161], [-2.233, 1.926, -11.899], [-1.832, 7.539, -11.875], [-2.129, 3.157, -9.82], [-4.367, 4.666, -9.748], [-4.303, 10.569, -9.756], [2.058, 3.093, -9.728], [0.028, 4.736, -9.628], [-2.086, 9.109, -9.609], [-2.126, 1.594, -7.634], [-6.52, 7.625, -7.615], [-4.349, 12.192, -7.595], [-4.358, 6.114, -7.534], [-2.171, 7.6, -7.508], [0.05, 6.216, -7.453], [-4.324, 4.586, -5.405], [-4.324, 10.701, -5.405], [0.0, 4.586, -5.405], [-2.162, 9.172, -5.405], [-6.486, 9.172, -5.405], [-2.162, 3.057, -5.405], [-2.162, 7.643, -3.243], [-6.486, 7.643, -3.243], [-2.162, 1.529, -3.243], [-4.324, 6.115, -3.243], [-8.647, 6.115, -3.243], [0.0, 6.115, -3.243], [-4.324, 4.586, -1.081], [-4.324, 10.701, -1.081], [0.0, 4.586, -1.081], [-2.162, 9.172, -1.081], [-6.486, 9.172, -1.081], [-2.162, 3.057, -1.081], [-2.162, 7.643, 1.081], [-6.486, 7.643, 1.081], [-2.162, 1.529, 1.081], [-4.324, 6.115, 1.081], [-8.647, 6.115, 1.081], [0.0, 6.115, 1.081], [-4.324, 4.586, 3.243], [-4.324, 10.701, 3.243], [0.0, 4.586, 3.243], [-2.162, 9.172, 3.243], [-6.486, 9.172, 3.243], [-2.162, 3.057, 3.243], [-2.162, 7.643, 5.405], [-6.486, 7.643, 5.405], [-2.162, 1.529, 5.405], [-4.324, 6.115, 5.405], [-8.647, 6.115, 5.405], [0.0, 6.115, 5.405], [-2.027, 3.255, 7.389], [-2.218, 9.216, 7.454], [-4.368, 4.534, 7.506], [2.049, 2.94, 7.639], [-4.431, 10.676, 7.602], [0.13, 4.751, 7.732], [-2.4, 7.344, 9.368], [4.068, 6.32, 9.518], [-6.479, 7.38, 9.892], [-1.961, 2.317, 9.952], [-4.097, 4.929, 10.62], [-4.025, 8.692, 11.687], [0.102, 6.378, 10.888], [2.916, 5.141, 11.724], [0.142, 1.714, 12.516], [-0.934, 9.018, 12.684], [-4.877, 6.23, 13.548], [-1.077, 4.538, 13.25], [-4.436, 8.968, 14.761], [-3.075, 1.798, 15.035], [-1.941, 7.079, 14.989], [1.839, 4.867, 14.817], [-4.604, 4.218, 15.626], [-0.376, 1.009, 15.694], [-1.19, 4.006, 16.563], [-5.98, 7.075, 16.752], [0.711, 7.211, 17.959], [-3.559, 10.107, 17.541], [-2.594, 7.018, 18.315], [1.8, 4.06, 18.281], [-4.307, 4.132, 18.892], [-0.493, 1.223, 18.999], [1.326, 8.057, 21.862], [-2.689, 11.371, 20.808], [-0.975, 4.594, 20.344], [-5.366, 7.817, 20.31], [-3.944, 5.124, 22.242], [0.36, 1.98, 22.295], [-1.816, 7.862, 21.586], [2.356, 5.052, 21.705], [-0.706, 4.825, 23.995], [-5.046, 8.018, 23.849], [1.312, 7.623, 24.985], [-2.792, 11.473, 24.022]]}, "structure_relaxed_in_r2scan": {"lattice_angstrom": [[4.324, 6.115, 0.0], [-8.647, 6.115, 0.0], [0.579, 1.622, 44.259]], "species": ["In", "In", "Zn", "Te", "Te", "La", "La", "La", "La", "Te", "Te", "Te", "Te", "Zn", "La", "La", "Te", "Zn", "Zn", "Te", "Zn", "Te", "Te", "Zn", "Te", "Zn", "Te", "Te", "Zn", "Zn", "Te", "Zn", "Te", "Te", "Te", "Zn", "Zn", "Zn", "Te", "Te", "Te", "Zn", "Zn", "Zn", "Te", "Te", "Te", "Zn", "Zn", "Zn", "Te", "Te", "Te", "Zn", "Zn", "Zn", "Te", "Te", "Te", "Zn", "Zn", "Zn", "Te", "Te", "Te", "Zn", "Zn", "Zn", "Zn", "Zn", "Te", "Zn", "Te", "Te", "Te", "Zn", "Te", "Te", "La", "La", "La", "Te", "La", "Te", "Zn", "Te", "Te", "Zn", "La", "La", "In", "In", "La", "La", "La", "La", "In", "In", "La", "La", "La", "La", "La", "La", "In", "In", "La", "La", "La", "La", "La", "La"], "cartesian_positions_angstrom": [[-2.387, 6.86, -19.293], [2.266, 3.424, -19.054], [-4.499, 7.982, -17.814], [-2.029, 2.124, -17.26], [-6.514, 5.178, -17.373], [-3.205, 5.26, -16.66], [1.205, 2.158, -16.307], [3.358, 5.15, -16.265], [-1.099, 8.357, -16.372], [-0.058, 5.249, -15.894], [-4.185, 8.229, -15.107], [-3.727, 3.77, -13.848], [2.459, 5.764, -13.212], [-2.287, 9.821, -13.119], [-0.616, 4.656, -12.723], [-4.788, 6.404, -12.474], [1.272, 1.987, -12.226], [-3.765, 11.568, -12.185], [-2.253, 1.853, -11.894], [-1.858, 7.516, -11.793], [-2.112, 3.109, -9.832], [-4.337, 4.643, -9.758], [-4.294, 10.562, -9.746], [2.059, 3.078, -9.764], [0.022, 4.713, -9.617], [-2.076, 9.106, -9.604], [-2.12, 1.581, -7.618], [-6.509, 7.626, -7.61], [-4.337, 12.187, -7.608], [-4.354, 6.094, -7.569], [-2.169, 7.597, -7.487], [0.05, 6.21, -7.464], [-4.324, 4.586, -5.405], [-4.324, 10.701, -5.405], [0.0, 4.586, -5.405], [-2.162, 9.172, -5.405], [-6.486, 9.172, -5.405], [-2.162, 3.057, -5.405], [-2.162, 7.643, -3.243], [-6.486, 7.643, -3.243], [-2.162, 1.529, -3.243], [-4.324, 6.115, -3.243], [-8.647, 6.115, -3.243], [0.0, 6.115, -3.243], [-4.324, 4.586, -1.081], [-4.324, 10.701, -1.081], [0.0, 4.586, -1.081], [-2.162, 9.172, -1.081], [-6.486, 9.172, -1.081], [-2.162, 3.057, -1.081], [-2.162, 7.643, 1.081], [-6.486, 7.643, 1.081], [-2.162, 1.529, 1.081], [-4.324, 6.115, 1.081], [-8.647, 6.115, 1.081], [0.0, 6.115, 1.081], [-4.324, 4.586, 3.243], [-4.324, 10.701, 3.243], [0.0, 4.586, 3.243], [-2.162, 9.172, 3.243], [-6.486, 9.172, 3.243], [-2.162, 3.057, 3.243], [-2.162, 7.643, 5.405], [-6.486, 7.643, 5.405], [-2.162, 1.529, 5.405], [-4.324, 6.115, 5.405], [-8.647, 6.115, 5.405], [0.0, 6.115, 5.405], [-2.039, 3.262, 7.392], [-2.208, 9.199, 7.492], [-4.367, 4.538, 7.496], [2.017, 2.944, 7.649], [-4.432, 10.651, 7.561], [0.104, 4.741, 7.701], [-2.326, 7.35, 9.406], [4.096, 6.24, 9.528], [-6.471, 7.336, 9.825], [-1.955, 2.22, 9.889], [-3.914, 4.873, 10.629], [-4.137, 8.511, 11.741], [0.104, 6.543, 11.209], [2.896, 5.018, 11.657], [0.103, 1.592, 12.544], [-1.028, 9.174, 12.696], [-5.04, 6.066, 13.578], [-1.263, 4.402, 13.208], [-4.384, 9.044, 14.773], [-3.162, 1.712, 14.562], [-1.967, 7.034, 14.955], [1.729, 4.853, 14.739], [-4.658, 4.11, 15.724], [-0.443, 1.006, 15.763], [-1.284, 4.059, 16.554], [-5.965, 7.08, 16.678], [0.779, 7.357, 17.767], [-3.57, 10.202, 17.498], [-2.555, 7.098, 18.388], [1.79, 4.133, 18.352], [-4.361, 4.278, 18.994], [-0.33, 1.318, 19.081], [1.37, 8.119, 22.049], [-2.612, 11.6, 20.743], [-0.993, 4.672, 20.333], [-5.27, 7.923, 20.38], [-3.908, 5.252, 22.291], [0.444, 2.111, 22.35], [-1.833, 8.029, 21.715], [2.433, 5.131, 21.876], [-0.7, 4.994, 24.085], [-5.004, 8.189, 23.961], [1.277, 7.793, 25.123], [-2.685, 11.493, 24.064]]}}, {"contact_face": "(110)", "contact_strains_percent": [-1.6, -1.6], "area_angstrom2": 105.8, "formula": "In9La33Te49Zn41", "electron_barrier_eV": 0.75, "hole_barrier_eV": 1.21, "interface_energy_J_per_m2": -1.78, "rough_electron_barriers_at_the_semiconductors_upper_and_lower_faces_from_the_field_in_its_middle_eV": [0.68, 0.82], "depth_of_the_deepest_atom_whose_bonding_differs_from_the_bulks_angstrom": 4.4, "k_mesh": [4, 2, 1], "largest_force_eV_per_angstrom": 0.104, "relaxation_settled": true, "thickest_mixed_layer_angstrom": 5.9, "contact_atoms": 42, "contact_atoms_over_3.6_angstrom_from_the_semiconductors": 13, "structure_from_the_learned_potential": {"lattice_angstrom": [[8.647, 0.0, 0.0], [0.0, 12.229, 0.0], [-1.426, -5.121, 38.433]], "species": ["In", "In", "In", "La", "La", "La", "Te", "La", "La", "Te", "Te", "Te", "La", "Te", "La", "Te", "La", "La", "Zn", "Te", "Te", "Te", "Zn", "Zn", "Zn", "Zn", "Te", "Zn", "Te", "Te", "Zn", "Zn", "Te", "Te", "Te", "Te", "Te", "Zn", "Zn", "Zn", "Zn", "Te", "Te", "Te", "Te", "Zn", "Zn", "Zn", "Zn", "Te", "Te", "Te", "Te", "Zn", "Zn", "Zn", "Zn", "Te", "Te", "Te", "Te", "Zn", "Zn", "Zn", "Zn", "Te", "Te", "Te", "Te", "Zn", "Zn", "Zn", "Zn", "Te", "Te", "Te", "Te", "Zn", "Zn", "Zn", "Zn", "Te", "Zn", "Te", "Zn", "Te", "Zn", "Te", "Zn", "Te", "La", "Zn", "Zn", "Te", "Zn", "La", "La", "Te", "Zn", "Te", "Te", "Te", "Te", "La", "La", "La", "La", "La", "Te", "La", "In", "In", "In", "Zn", "La", "La", "La", "La", "La", "La", "In", "In", "In", "La", "La", "La", "La", "La", "La", "La", "La", "La"], "cartesian_positions_angstrom": [[5.89, 6.241, -16.131], [8.472, 1.984, -16.067], [2.909, 10.309, -15.836], [2.912, 3.146, -15.623], [5.653, 12.135, -15.6], [8.482, 8.551, -14.783], [1.542, 5.81, -14.572], [4.19, 7.976, -13.94], [7.277, 4.414, -13.724], [4.92, 2.098, -13.308], [0.72, 1.924, -13.151], [6.325, 10.311, -13.065], [2.735, 11.691, -12.483], [1.652, 8.499, -11.961], [2.848, 4.265, -11.825], [5.463, 6.181, -11.662], [6.878, 1.335, -10.857], [7.247, 8.616, -10.511], [3.348, 1.682, -10.286], [0.017, 4.44, -10.029], [0.344, 11.303, -9.865], [4.611, 10.91, -9.784], [2.338, 9.465, -9.551], [4.981, 3.701, -9.586], [2.483, 3.917, -8.811], [4.106, 5.744, -7.85], [2.073, 7.671, -7.667], [8.494, 6.015, -7.696], [6.293, 7.514, -7.655], [6.522, 1.641, -7.631], [4.455, 12.242, -7.474], [0.04, 0.119, -7.44], [2.266, 1.541, -7.489], [0.0, 10.701, -5.405], [0.0, 4.586, -5.405], [4.324, 10.701, -5.405], [4.324, 4.586, -5.405], [2.162, 3.057, -5.405], [2.162, 9.172, -5.405], [6.486, 3.057, -5.405], [6.486, 9.172, -5.405], [2.162, 1.529, -3.243], [2.162, 7.643, -3.243], [6.486, 1.529, -3.243], [6.486, 7.643, -3.243], [4.324, 6.115, -3.243], [4.324, 0.0, -3.243], [0.0, 6.115, -3.243], [0.0, 0.0, -3.243], [4.324, 4.586, -1.081], [4.324, 10.701, -1.081], [0.0, 4.586, -1.081], [0.0, 10.701, -1.081], [6.486, 9.172, -1.081], [6.486, 3.057, -1.081], [2.162, 9.172, -1.081], [2.162, 3.057, -1.081], [6.486, 7.643, 1.081], [6.486, 1.529, 1.081], [2.162, 7.643, 1.081], [2.162, 1.529, 1.081], [0.0, 0.0, 1.081], [0.0, 6.115, 1.081], [4.324, 0.0, 1.081], [4.324, 6.115, 1.081], [0.0, 10.701, 3.243], [0.0, 4.586, 3.243], [4.324, 10.701, 3.243], [4.324, 4.586, 3.243], [2.162, 3.057, 3.243], [2.162, 9.172, 3.243], [6.486, 3.057, 3.243], [6.486, 9.172, 3.243], [2.162, 1.529, 5.405], [2.162, 7.643, 5.405], [6.486, 1.529, 5.405], [6.486, 7.643, 5.405], [4.324, 6.115, 5.405], [4.324, 0.0, 5.405], [0.0, 6.115, 5.405], [0.0, 0.0, 5.405], [8.607, 4.706, 7.559], [2.336, 9.232, 7.527], [4.236, 4.476, 7.542], [2.002, 2.942, 7.52], [0.086, 10.67, 7.749], [6.477, 2.946, 7.635], [4.474, 10.82, 7.656], [6.332, 8.775, 7.831], [3.437, 7.748, 9.598], [6.216, 5.933, 9.722], [8.18, 8.224, 9.292], [3.854, 12.094, 9.882], [1.817, 1.584, 9.843], [6.919, 2.567, 9.93], [2.027, 5.033, 10.027], [8.615, 11.157, 10.95], [5.831, 0.741, 11.463], [1.012, 7.863, 11.181], [6.401, 8.782, 11.674], [8.223, 4.236, 11.768], [2.842, 10.818, 12.273], [4.293, 4.614, 12.44], [2.604, 1.883, 13.039], [3.532, 7.703, 12.938], [7.984, 6.922, 13.639], [5.739, 10.908, 13.937], [6.613, 2.889, 14.121], [8.543, 0.473, 14.192], [1.773, 10.551, 15.437], [0.899, 4.609, 15.428], [4.264, 0.992, 15.663], [7.488, 9.07, 16.071], [5.031, 7.783, 15.71], [1.903, 7.53, 16.702], [4.022, 4.586, 16.075], [7.256, 12.314, 17.295], [7.095, 5.748, 17.258], [1.271, 1.825, 17.022], [4.47, 10.256, 17.594], [4.598, 7.096, 19.02], [7.405, 3.013, 19.17], [1.533, 11.253, 19.097], [7.618, 8.95, 19.271], [1.785, 4.938, 19.257], [4.278, 1.589, 18.823], [7.288, 5.925, 20.975], [1.382, 1.876, 21.041], [4.419, 10.388, 20.762], [4.556, 4.072, 20.645], [7.283, 12.359, 20.941], [1.653, 7.922, 20.259]]}, "structure_relaxed_in_r2scan": {"lattice_angstrom": [[8.647, 0.0, 0.0], [0.0, 12.229, 0.0], [-1.383, -5.121, 38.611]], "species": ["In", "In", "In", "La", "La", "La", "Te", "La", "La", "Te", "Te", "Te", "La", "Te", "La", "Te", "La", "La", "Zn", "Te", "Te", "Te", "Zn", "Zn", "Zn", "Zn", "Te", "Zn", "Te", "Te", "Zn", "Zn", "Te", "Te", "Te", "Te", "Te", "Zn", "Zn", "Zn", "Zn", "Te", "Te", "Te", "Te", "Zn", "Zn", "Zn", "Zn", "Te", "Te", "Te", "Te", "Zn", "Zn", "Zn", "Zn", "Te", "Te", "Te", "Te", "Zn", "Zn", "Zn", "Zn", "Te", "Te", "Te", "Te", "Zn", "Zn", "Zn", "Zn", "Te", "Te", "Te", "Te", "Zn", "Zn", "Zn", "Zn", "Te", "Zn", "Te", "Zn", "Te", "Zn", "Te", "Zn", "Te", "La", "Zn", "Zn", "Te", "Zn", "La", "La", "Te", "Zn", "Te", "Te", "Te", "Te", "La", "La", "La", "La", "La", "Te", "La", "In", "In", "In", "Zn", "La", "La", "La", "La", "La", "La", "In", "In", "In", "La", "La", "La", "La", "La", "La", "La", "La", "La"], "cartesian_positions_angstrom": [[5.815, 6.145, -16.178], [8.429, 1.979, -16.155], [2.859, 10.338, -15.907], [2.878, 3.139, -15.607], [5.679, 12.137, -15.63], [8.512, 8.609, -14.932], [1.476, 5.839, -14.603], [4.157, 7.991, -13.982], [7.227, 4.419, -13.755], [4.922, 2.065, -13.287], [0.684, 1.91, -13.211], [6.329, 10.26, -13.138], [2.723, 11.707, -12.458], [1.592, 8.52, -11.993], [2.812, 4.238, -11.902], [5.435, 6.232, -11.688], [6.982, 1.619, -10.76], [7.201, 8.67, -10.536], [3.43, 1.743, -10.37], [-0.017, 4.465, -10.002], [0.289, 11.328, -9.866], [4.577, 10.914, -9.783], [2.313, 9.467, -9.574], [4.96, 3.875, -9.563], [2.49, 3.734, -8.988], [4.236, 5.702, -7.919], [2.155, 7.646, -7.669], [8.55, 6.059, -7.695], [6.358, 7.553, -7.632], [6.501, 1.614, -7.569], [4.412, 12.248, -7.491], [-0.002, 0.113, -7.441], [2.224, 1.527, -7.454], [0.0, 10.701, -5.405], [0.0, 4.586, -5.405], [4.324, 10.701, -5.405], [4.324, 4.586, -5.405], [2.162, 3.057, -5.405], [2.162, 9.172, -5.405], [6.486, 3.057, -5.405], [6.486, 9.172, -5.405], [2.162, 1.529, -3.243], [2.162, 7.643, -3.243], [6.486, 1.529, -3.243], [6.486, 7.643, -3.243], [4.324, 6.115, -3.243], [4.324, 0.0, -3.243], [0.0, 6.115, -3.243], [0.0, 0.0, -3.243], [4.324, 4.586, -1.081], [4.324, 10.701, -1.081], [0.0, 4.586, -1.081], [0.0, 10.701, -1.081], [6.486, 9.172, -1.081], [6.486, 3.057, -1.081], [2.162, 9.172, -1.081], [2.162, 3.057, -1.081], [6.486, 7.643, 1.081], [6.486, 1.529, 1.081], [2.162, 7.643, 1.081], [2.162, 1.529, 1.081], [0.0, 0.0, 1.081], [0.0, 6.115, 1.081], [4.324, 0.0, 1.081], [4.324, 6.115, 1.081], [0.0, 10.701, 3.243], [0.0, 4.586, 3.243], [4.324, 10.701, 3.243], [4.324, 4.586, 3.243], [2.162, 3.057, 3.243], [2.162, 9.172, 3.243], [6.486, 3.057, 3.243], [6.486, 9.172, 3.243], [2.162, 1.529, 5.405], [2.162, 7.643, 5.405], [6.486, 1.529, 5.405], [6.486, 7.643, 5.405], [4.324, 6.115, 5.405], [4.324, 0.0, 5.405], [0.0, 6.115, 5.405], [0.0, 0.0, 5.405], [8.585, 4.694, 7.534], [2.348, 9.278, 7.515], [4.25, 4.498, 7.524], [2.015, 2.953, 7.518], [0.071, 10.619, 7.706], [6.458, 2.938, 7.669], [4.506, 10.818, 7.64], [6.245, 8.67, 7.884], [3.432, 7.826, 9.587], [6.224, 5.9, 9.813], [8.22, 8.116, 9.174], [3.932, 12.153, 9.862], [1.854, 1.586, 9.811], [7.003, 2.559, 9.966], [2.001, 5.108, 9.988], [8.71, 11.016, 10.944], [5.971, 0.663, 11.378], [1.021, 7.873, 11.105], [6.398, 8.702, 11.704], [8.313, 4.15, 11.815], [2.887, 10.985, 12.313], [4.256, 4.639, 12.359], [2.414, 2.052, 13.068], [3.43, 7.775, 12.933], [8.21, 6.943, 13.578], [5.719, 10.899, 13.91], [6.531, 2.968, 14.131], [8.477, 0.501, 14.208], [1.679, 10.522, 15.406], [0.84, 4.546, 15.466], [4.242, 1.013, 15.677], [7.435, 9.023, 16.044], [4.991, 7.748, 15.737], [1.88, 7.593, 16.8], [3.914, 4.636, 16.262], [7.237, 12.352, 17.302], [7.003, 5.721, 17.24], [1.333, 1.742, 17.055], [4.47, 10.176, 17.602], [4.548, 7.048, 19.119], [7.424, 2.989, 19.264], [1.543, 11.181, 19.107], [7.546, 8.993, 19.268], [1.723, 4.85, 19.36], [4.332, 1.577, 18.863], [7.282, 5.919, 20.994], [1.403, 1.788, 21.148], [4.4, 10.289, 20.878], [4.499, 3.976, 20.727], [7.312, 12.338, 21.057], [1.636, 7.91, 20.415]]}}], "notes_on_the_results": {"notes": ["in cells 1 and 2 the two interfaces together are rich in the semiconductor's anions, as the search could choose among a face's endings and add atoms; a real contact with fewer to draw on could have another barrier", "in all of its cells the two crystals have mixed, so the interface isn't abrupt: the barrier there is that of the mixed layer found, and not of the contact's own crystal and face, and the interface energy includes the heat of that reaction, as far as this thin cell and short search let it go", "the search could add or remove atoms at the chemical potentials given, as if from a reservoir, and the interface energy includes what that gained; had the two crystals been their only source, with pure elements left over, the same cells would give −1.41 J/m², or less if those elements reacted in turn", "the calculated gap is 0.2 to 0.4 eV narrower than the measured one"]}, "run_times": ["structure search with the learned potential PET-MAD, 2 runs (112 to 132 atoms): 518 to 778 s each on 16 vCPUs (AMD EPYC, Intel Xeon).", "r²SCAN relaxation in our DFT code, 2 runs (112 to 132 atoms): 276 to 309 s each on 16 vCPUs (AMD EPYC).", "r²SCAN single point in our DFT code (112 atoms): 603 s on 60 vCPUs (AMD EPYC).", "r²SCAN single point in our DFT code (132 atoms): 85 s on 60 vCPUs (AMD EPYC)."]}